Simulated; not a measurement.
{"formula": "La2MnNi3As4", "space_group": "P-4m2", "property": "orbital make-up of the electronic states", "method": {"name": "r²SCAN, with Löwdin's projections of the states", "program": "our DFT code", "known_error": "In our tests on 61 crystals, our DFT code and VASP agreed within 0.05 eV on a centre and 1 point on a share nine times in ten, but another choice of orbitals often changes a share by 10 to 60% of itself, and typically moves a centre by 0.1 eV, or by 0.3 for an early metal's d and 0.7 for a metal's p."}, "notes": ["Our DFT code projects the states on free atoms' orbitals, made orthogonal by Löwdin's method, and our own script averages over energy, so counts and shares are approximate.", "A shell's centre is the mean energy of the middle 80% of its filled states, over all its element's atoms, and its marks are the means around their 10% and 90% points. Its count includes its share of the bonds, so a formally empty shell has one too.", "Energies are from the Fermi level, and states are counted down to −12 eV, or −17 for La 5d, As 4s and As 4p. A shell may have gaps between its marks, so its centre is a mean and needn't be a level. Weight in a distant band can pull a mark far out, and the centre too.", "Densities of states are of both spins, and are converged to about 5%, except beside narrow peaks and in dips. Those at the Fermi level are averaged over about 0.1 eV, so beside a steep edge they take in its tail.", "The rest of the states lies in shells that aren't named, such as most elements' outer s, or in no orbital, as between the atoms. Most metals' empty p shells aren't projected on, so their neighbours' counts and shares take in part of that weight.", "The d shell of La is wide enough to take in part of the neighbours' states, so its weight in the filled states and at the Fermi level can be too high.", "The f shell of La is empty in the free atom, so its count is mixed in from other states, and its weight in the filled states and at the Fermi level depends much on the projection.", "The remaining notes are on the crystal's structure and ground state.", "r²SCAN can give a metal moments that are too large, or that the real one lacks, and can choose the wrong order."], "values": {"filled_shells": {"La 5d": {"electrons_per_atom": 2.2, "centre_eV": null, "lower_mark_eV": null, "upper_mark_eV": -0.8}, "La 4f": {"electrons_per_atom": 0.2, "centre_eV": -2.03, "lower_mark_eV": -5.3, "upper_mark_eV": -0.4}, "Mn 3d": {"electrons_per_atom": 5.6, "centre_eV": -3.19, "lower_mark_eV": -4.7, "upper_mark_eV": -1.1}, "Ni 3d": {"electrons_per_atom": 8.9, "centre_eV": -2.09, "lower_mark_eV": -3.9, "upper_mark_eV": -0.9}, "As 4s": {"electrons_per_atom": 1.6, "centre_eV": -11.76, "lower_mark_eV": -12.9, "upper_mark_eV": -7.4}, "As 4p": {"electrons_per_atom": 3.7, "centre_eV": -4.07, "lower_mark_eV": -6.1, "upper_mark_eV": -1.4}}, "states_at_the_fermi_level_per_eV_per_atom": 0.38, "mean_states_per_eV_per_atom_in_ranges_from_the_fermi_level": {"−1.5 to 0 eV": 0.75, "−0.3 to 0 eV": 0.37, "0 to 0.3 eV": 0.33, "0 to 1.5 eV": 0.48}, "shares_at_the_fermi_level_percent": {"Ni 3d": 41, "As 4p": 24, "La 5d": 12, "Mn 3d": 11, "La 4f": 4, "As 4s": 3, "the rest": 5}, "states_at_the_fermi_level_per_eV_per_atom_of_its_element": {"La 5d": 0.23, "La 4f": 0.075, "Mn 3d": 0.41, "Ni 3d": 0.52, "As 4s": 0.033, "As 4p": 0.23}}, "structure": {"cell": {"a": 4.267, "c": 9.719}, "sites": [["La", "2g", 0, 0.5, 0.259], ["Mn", "1a", 0, 0, 0], ["Ni", "1b", 0.5, 0.5, 0], ["Ni", "2g", 0, 0.5, 0.6094], ["As", "1c", 0.5, 0.5, 0.5], ["As", "1d", 0, 0, 0.5], ["As", "2g", 0, 0.5, 0.8614]], "relaxed_in": "r²SCAN", "starting_structure": "a calculated one from the Alexandria database"}, "ground_state": {"method": "r²SCAN", "program": "our DFT code", "energy_above_hull_meV_per_atom": 36, "magnetic_order": "antiferromagnetic"}, "notes_on_the_results": {"notes": ["Part of La 5d lies far down, among the s bands, which pull its lower mark down to −9.8 eV, and can pull its centre too, which comes out at −3.40 eV, so neither is given as a value.", "Within 1.5 eV of the Fermi level the density of states, per eV and atom and averaged over about 0.1 eV, is highest (1.66) at the lower end of that range. Within 1.5 eV of the Fermi level it is lowest (0.27) at +0.25 eV."]}, "run_times": {"this_property": ["Our DFT code, r²SCAN single point with density of states (20 atoms, 6×6×6 k-mesh, 12×12×12 k-mesh for the density of states, spin-polarised): 4.0 min on 16 vCPUs (AMD EPYC)."]}}